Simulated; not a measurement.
{"formula": "Ba6Au3P", "space_group": "P2_1/c", "property": "Bader charges", "method": {"name": "r²SCAN, with Bader's analysis of the density", "program": "our DFT code", "known_error": "In our tests on over 100 crystals, our DFT code's and VASP's mean charges of an element differed by 0.01 e in the median, and by about 0.3 e at most, in perchlorates, where our DFT code's match a calculation with all the electrons."}, "notes": ["Sites are numbered by element in the order of the structure's list, and are given only where an element's atoms differ by 0.05 e or more.", "A Bader charge is not an oxidation state: in a salt it's usually smaller, and in an alloy it also counts how the atoms share the space.", "Our own script averages the atoms' charges, and gives any maximum of the density on a bond between two like atoms of a non-metal or metalloid to those atoms.", "Electrons between the atoms, as in an electride, count as an atom's unless the density has a maximum there.", "The values leave out spin–orbit coupling."], "structure": {"cell": {"a": 7.97, "b": 8.695, "c": 14.25, "beta": 122.65}, "sites": [["Ba", "4e", 0.1092, 0.1773, 0.426], ["Ba", "4e", 0.2504, 0.6906, 0.423], ["Ba", "4e", 0.4075, 0.0541, 0.2566], ["Au", "2a", 0, 0, 0], ["Au", "4e", 0.1889, 0.1048, 0.7395], ["P", "2d", 0.5, 0, 0.5]], "relaxed_in": "r²SCAN", "starting_structure": "a calculated one from the Alexandria database"}, "values": {"mean_charges_e": {"Ba": 1.12, "Au": -1.59, "P": -1.94}, "charges_of_unlike_sites_e": {"Ba1": 1.15, "Ba2": 1.12, "Ba3": 1.08, "Au1": -1.53, "Au2": -1.62}, "mean_basin_volumes_Å3": {"Ba": 36.4, "Au": 51.7, "P": 42.4}}, "ground_state": {"method": "r²SCAN", "program": "our DFT code", "energy_above_hull_meV_per_atom": 61, "magnetic_order": "none"}, "run_times": {"this_property": ["Our DFT code, r²SCAN single point with Bader charges (20 atoms, 120 k-points): 54 s on 16 vCPUs (Intel Xeon)."]}}